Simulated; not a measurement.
{"formula": "Y4CoCr3O12", "space_group": "P-1", "property": "refractive index and optical absorption", "method": {"name": "r²SCAN+U by independent particles, moved to HSE06's gap, without excitons, local fields, phonons or spin–orbit coupling", "program": "dft"}, "notes": ["In a magnet one shift for all transitions is crude, and those within an ion's own shell, which colour many such crystals, are missing.", "The onsets share the error of HSE06's gap. In our tests on 44 magnetic insulators of 3d metals, HSE06 missed the measured gap, mostly an edge of absorption, by 0.7 eV on average, and was usually too wide.", "Coordinates of k are in the reciprocal axes of the conventional cell.", "The remaining notes are on the crystal's structure and ground state.", "In our tests on oxides, the gap in r²SCAN with a U missed measured ones by 0.5 eV on average, and was about as often too wide as too narrow.", "r²SCAN+U can choose the wrong magnetic order, or give one to a crystal that really has none."], "caution": "Some of these results are doubtful; see the notes after them.", "structure": {"cell": {"a": 5.223, "b": 5.51, "c": 7.506, "alpha": 90.28, "beta": 90.11, "gamma": 90.1}, "sites": [["Y", "2i", 0.0164, 0.4309, 0.2478], ["Y", "2i", 0.4806, 0.9334, 0.2481], ["Co", "1a", 0, 0, 0], ["Cr", "1b", 0, 0, 0.5], ["Cr", "1e", 0.5, 0.5, 0], ["Cr", "1h", 0.5, 0.5, 0.5], ["O", "2i", 0.105, 0.9664, 0.7539], ["O", "2i", 0.1921, 0.7017, 0.0529], ["O", "2i", 0.1926, 0.6978, 0.4471], ["O", "2i", 0.3017, 0.197, 0.0531], ["O", "2i", 0.3065, 0.1976, 0.4462], ["O", "2i", 0.3969, 0.4658, 0.7505]], "relaxed_in": "r²SCAN+U (U = 2.3 eV on Co and 1 eV on Cr)", "starting_structure": "a guess, made by putting other elements into another crystal's structure, and relaxing or resizing it with learned potentials"}, "values": {"refractive_index_at_long_wavelengths": 2.15, "electronic_permittivity": 4.64, "refractive_index_at_589_nm": 2.22, "refractive_index_at_589_nm_by_polarisation": {"nearly perpendicular to the ab plane": 2.2, "at 9° from a": 2.22, "along b": 2.24}, "birefringence_at_long_wavelengths": 0.033, "birefringence_at_589_nm": 0.037, "abbe_number": 23, "onset_of_direct_absorption_at_1_per_μm_eV": 3.49, "onset_above_band_gap_eV": 0.33, "onset_of_direct_absorption_at_10_per_μm_eV": 3.74, "direct_absorption_at_589_nm_per_μm": 0, "efficiency_of_an_ideal_solar_cell_0.5_μm_thick_by_direct_absorption_percent": 1.4}, "ground_state": {"method": "r²SCAN+U", "program": "dft", "energy_above_hull_meV_per_atom": 4, "magnetic_order": "ferrimagnetic"}, "notes_on_the_results": {"notes": ["The shift to HSE06's gap, of 1.39 eV, is probably set by d or f levels. It would then be false for the other transitions, and this spectrum far from the real one.", "Every transition is moved up by 1.39 eV, which makes the least direct gap 3.26 eV, as in HSE06. The band gap in HSE06 is 3.16 eV, and without phonons nothing is absorbed between the two.", "The transition across r²SCAN+U's least direct gap, at the zone-boundary point k = (0.5, −0.5, 0), is forbidden or nearly so: its Kane energy 2|p|²/m is under 0.01 eV. The first transition at that point whose mean Kane energy is 1 eV or more lies 1.90 eV higher.", "The polarisations' onsets lie close together: their spread, from where one reaches 1 per μm to where all do, is 0.06 eV.", "Up to 10 eV, the mean ε₂, smoothed, has peaks of 1.9 at 3.9 eV and 5.8 at 7.7 eV.", "Sunlight (AM1.5G) offers 1.2 mA/cm² above the band gap of 3.16 eV, of which a film 500 nm thick on a mirror, with no reflection at its front, absorbs 0.5 by direct transitions. With only the radiative loss of a perfect absorber with that gap, a film's efficiency would be 1.4%.", "If this gap lies between the filled and the empty d levels of Co, HSE06 may overstate it, since in pyrite it sets such levels over 1 eV farther apart than GW does (Zhang and Jiang, 2021, Front. Chem. 9, 747972). The onsets would then be too high, and the index too low."], "on_the_method": {"known_error": "In our test on pyrite, in which so large a shift was set by d levels, this method put the edge of absorption over 1 eV too high."}}, "run_times": {"this_property": ["HSE06 single point with band energies (20 atoms, 32 k-points, bands at 1 k-point, spin-polarised): 1.7 min on 16 vCPUs (AMD EPYC).", "r²SCAN+U single point with independent-particle optics, 2 runs (20 atoms, 192 k-points, spin-polarised): 2.4 min (1 k-point for the optics, 67 empty bands) and 44 min (92 empty bands) on 16 vCPUs (AMD EPYC).", "Together these used 13 vCPU-hours."]}}